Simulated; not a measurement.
{"reaction": "[Sc(C₆H₄O₂)(H₂O)₄]⁺ + C₆H₄O₂²⁻ ⇌ [Sc(C₆H₄O₂)₂(H₂O)₂]⁻ + 2 H₂O", "what": "Binding of C₆H₄O₂²⁻, to give Sc(III) with 2 × catecholate, at a net charge of −1", "ligand": {"name": "catecholate", "as_a_neutral_molecule": "C₆H₆O₂", "SMILES_without_its_movable_protons,_and_with_its_donors_numbered": "[O-:1]c1ccccc1[O-:2]"}, "about": "An equilibrium in water at 25 °C and infinite dilution, of the sort that decides what wet etches, cleans and polishes dissolve and keep in solution. A complex here has one central atom, and is given in its lowest form found, with whatever number of bound waters that has. Ions and ligands are crossed to fill series, so many of these species would really precipitate, polymerise or react further, or form too slowly to be seen, and none of that is considered.", "series": ["Binding of C₆H₄O₂²⁻, to give M(III) with 2 × catecholate, at a net charge of −1", "Binding of L, with a charge of −2, to give Sc(III) with 2 × L, at a net charge of −1", "Binding of C₆H₄O₂²⁻, to give Sc(III) with n × catecholate, at a net charge of +3 − 2n"], "method": {"solvent": "There are two models of the water, both inside a continuum. The fuller one gives each solute 12 explicit outer waters, beyond any that are bound to its centre. The other has no outer waters. The continuum has no hydrogen bonds, and hydrates small or highly charged ions too weakly, so without outer waters a reaction that neutralises charge is often too favourable by many powers of ten.", "structures": "The learned potential OrbMol-v2, with a cheap continuum and corrections from DFT, searched the number of bound waters, the donors, the protons' places, the shape and the conformation. The lowest forms were then relaxed in B3LYP-D4 by PySCF, in C-PCM water with SMD's radii, with def2-SVP on H to F, def2-TZVP on heavier atoms (less the main groups' f functions), and diffuse functions on N, chalcogens and halogens. They were ranked by their free energy in ωB97M-V, the main method, less 8 kJ/mol for each bound water, which is our estimate of its gain from outer waters. The lowest was given outer waters, as were any close second and any likely form with one or two more bound waters, which may last only among outer ones. The lowest of those was then taken, by that method and the potential's vibrations, or by DFT's own where those were in doubt. It's used in every method. The model with no outer waters uses the form from which that cluster was begun, which needn't be its own lowest. Except under its clusters, a species is described below as it is with no outer waters.", "outer_waters": "The learned potential searched about 250 arrangements of the outer waters on that form, and B3LYP-D4 relaxed the whole of the likeliest cluster in which the solute keeps its protons and ligands. Its vibrations are from one-sided differences of DFT's forces, less the potential's estimate of their anharmonic error. A solute X has the chemical potential of X(H₂O)₁₂, less that of (H₂O)₁₂ at a twelfth of the liquid's concentration. One minimum so stands for the liquid's many arrangements. Bound waters may come off as it relaxes, which leaves more than 12 outer ones, and those further ones are subtracted at water's own chemical potential. The solute's conformation isn't searched again among the waters, so it may keep an inner hydrogen bond that they would really open. A free ligand, or an ion with only water's ligands, usually has the mean of two or three independent searches. Any CCSD(T) value with outer waters is ωB97M-V's, plus what CCSD(T) changes in the reaction without them, in which each proton is for this counted as H₃O⁺ less H₂O. There is none if a species has another form among the waters.", "free_energies": "All methods share the terms for nuclear motion: a rigid rotor with B3LYP-D4's unscaled harmonic vibrations, from differences of its forces, with Grimme's free-rotor entropy for modes under about 100 cm⁻¹. Small imaginary wavenumbers, which waters' nearly free turns often give, count as real. The terms include the spin's multiplicity and the symmetry number, which for a complex and its clusters is that of its donors on the nearest ideal polyhedron, halved if it's chiral and its ligand isn't. A linear complex has the whole molecule's, if that is larger. Other forms, conformers and orbital degeneracy aren't counted. Solutes are at 1 mol/L, and water is the pure liquid.", "energies": "Final energies are single points by PySCF, in the def2-TZVPD basis with density fitting, in SMD's continuum of water at 25 °C, with SMD18's radii for Br and I and at least 2 Å for each metal. Elements past Kr have def2's scalar-relativistic core potentials, and there is no other relativity, no spin–orbit coupling and no counterpoise correction. The second continuum is C-PCM, with 1.2 times the van der Waals radii (1.32 Å for H, and at least 2.4 Å for metals) and no surface tensions. The values in a vacuum are on the same structures. There most ions with two or more negative charges don't bind their last electrons, which only the basis holds in.", "water": "With outer waters, a water molecule's chemical potential is the step from (H₂O)₁₂ to (H₂O)₁₃, by the means of about 16 searches of each. Without them, it's that of one molecule in the continuum, at 55.34 mol/L.", "properties": "Charges, spins and Wiberg's bond orders are of ωB97M-V's orbitals in SMD, in intrinsic atomic orbitals that are built on the free atoms' Hartree–Fock orbitals. The frontier levels are that calculation's too, where the lowest empty one is often a diffuse state, and the dipole is about the centre of mass.", "tests": "Of 464 species that were searched again with twice the starts, 13 came out over 14 kJ/mol lower with outer waters, which is 2.5 powers of ten in a constant, and 13 as much higher. The largest fall was 25 kJ/mol. Of 925 searches of outer waters on ions that had several, 1 ended over 25 kJ/mol above their middle one, or the lower of two. Such a stray is left out, but wouldn't be noticed in a complex with a ligand, which nearly always has only one. In 189 reactions with no outer waters, ωB97M-V/def2-QZVPPD was 2.9 kJ/mol from the main method on average (4.2% of their free energies' mean size). In 189 reactions with no outer waters, ωB97M-V by Psi4 was 0.9 kJ/mol from the main method on average (1.3% of their free energies' mean size).", "runs": "The runs below include those on rival forms, whose warnings needn't apply to the forms that are used."}, "results": [{"model": "with 12 outer waters", "equation": "[Sc(C₆H₄O₂)(H₂O)₄]⁺ + C₆H₄O₂²⁻ ⇌ [Sc(C₆H₄O₂)₂(H₂O)₂]⁻ + 2 H₂O", "known_error": "Against 553 binding constants that were measured, or follow from measured constants, ωB97M-V's values with 12 outer waters were 2.5 powers of ten off on average (50% of their mean size), with a mean error of +1.8. The other methods' average misses were: PBE0-D3(BJ) 3.3, r²SCAN-D4 2.9, CCSD(T) 2.5 (on 131). Between like-charged cases that differ only in the ion or the ligand, the 2741 changes were off by 67% of their measured mean size, and 92% of the 1754 of a power of ten or more had the right sign. Within one oxidation state, the 2708 changes were off by 67% of their measured mean size, and 92% of the 1736 of a power of ten or more had the right sign. The check of ωB97M-V, whose marks were 2 powers of ten, 50% and 85%, was missed. For the 172 with a ligand that we class, like this one, as binding by two donors, the mean error was +2.3, with a standard deviation of 1.8. For the 7 with this case's charges, the mean error was +0.3, with a standard deviation of 2.8. For the 7 with this ion, the mean error was +0.7, with a standard deviation of 2.4. For the 9 with this ligand, the mean error was +2.7, with a standard deviation of 2.2.", "scatter": "Independent searches of one solute's outer waters scatter by about 6 kJ/mol, which here is a standard deviation of about 1.5 in the value.", "log₁₀ K of binding": {"ωB97M-V": 15.7, "PBE0-D3(BJ)": 14.8, "r²SCAN-D4": 13.8}, "agreement": "The 3 methods agree in sign, and span 1.9, or 12% of ωB97M-V's value. They share the structures and the model of the water, whose errors aren't in that spread."}, {"model": "with no outer waters", "equation": "[Sc(C₆H₄O₂)(H₂O)₄]⁺ + C₆H₄O₂²⁻ ⇌ [Sc(C₆H₄O₂)₂(H₂O)₂]⁻ + 2 H₂O", "known_error": "Against 553 binding constants that were measured, or follow from measured constants, ωB97M-V's values with no outer waters were 9.3 powers of ten off on average (185% of their mean size), with a mean error of +9.3. The other methods' average misses were: PBE0-D3(BJ) 10.0, r²SCAN-D4 10.1, LC-ωPBE-D3(BJ) 10.4, CCSD(T) 9.1 (on 188). Between like-charged cases that differ only in the ion or the ligand, the 2741 changes were off by 121% of their measured mean size, and 93% of the 1754 of a power of ten or more had the right sign. Within one oxidation state, the 2708 changes were off by 120% of their measured mean size, and 93% of the 1736 of a power of ten or more had the right sign. The check of ωB97M-V, whose marks were 2 powers of ten, 50% and 85%, was missed. For the 172 with a ligand that we class, like this one, as binding by two donors, the mean error was +9.8, with a standard deviation of 4.6. For the 7 with this case's charges, the mean error was +9.1, with a standard deviation of 3.3. For the 7 with this ion, the mean error was +13.3, with a standard deviation of 3.9. For the 9 with this ligand, the mean error was +15.7, with a standard deviation of 6.3.", "log₁₀ K of binding": {"ωB97M-V": 27.3, "PBE0-D3(BJ)": 26.9, "r²SCAN-D4": 26.9, "LC-ωPBE-D3(BJ)": 27.6}, "agreement": "The 4 methods agree in sign, and span 0.7, or 3% of ωB97M-V's value. They share the structures and the model of the water, whose errors aren't in that spread.", "in_another_continuum": {"ωB97M-V in C-PCM": 37.4}}], "free_energy's_parts_kJ_per_mol": {"ωB97M-V energy in a vacuum": -1076.4, "ωB97M-V SMD solvation": 920.8, "B3LYP-D4 nuclear motion, with spin and symmetry": -0.2, "total with no outer waters": -155.9, "ωB97M-V change to the model with outer waters": 66.0, "total with 12 outer waters": -89.9}, "species": [{"species": "[Sc(C₆H₄O₂)(H₂O)₄]⁺", "spin": "singlet", "coordination_number": 6, "shape": "octahedral", "opposite_each_other": ["H₂O and H₂O", "H₂O and phenolic O of C₆H₄O₂", "H₂O and phenolic O of C₆H₄O₂"], "bonds_to_the_centre": [{"donor": "phenolic O of C₆H₄O₂", "B3LYP-D4_lengths_Å": [2.005, 2.019], "ωB97M-V_bond_orders": [0.64, 0.61]}, {"donor": "H₂O", "B3LYP-D4_lengths_Å": [2.193, 2.195, 2.213, 2.214], "ωB97M-V_bond_orders": [0.34, 0.34, 0.32, 0.31]}], "ωB97M-V_charges_e": {"Sc": 1.46, "C₆H₄O₂": -1.21, "H₂O, on average": 0.19}, "most_positive_proton": {"on": "O", "ωB97M-V_charge_e": 0.444, "B3LYP-D4_bond_length_Å": 0.971}, "ωB97M-V_levels_eV": {"highest filled": -7.642, "lowest empty": 0.441}, "ωB97M-V_dipole_D": 21.64, "ωB97M-V_SMD_solvation_energy_kJ_per_mol": -408.2, "B3LYP-D4_zero_point_energy_kJ_per_mol": 478.0, "symmetry_number": 2, "searched": {"relaxations by the learned potential": 176, "constitutions ranked by DFT": 26, "forms that DFT began to relax": 9}, "other_forms": [{"form": "[Sc(C₆H₄O₂)(H₂O)₅]⁺", "spin": "singlet", "shape": "pentagonal bipyramidal", "donors": {"phenolic O of C₆H₄O₂": 2, "H₂O": 5}, "free_energy_above_it_with_no_outer_waters_kJ_per_mol": {"ωB97M-V": 5.1, "PBE0-D3(BJ)": 10.2, "r²SCAN-D4": 1.1, "LC-ωPBE-D3(BJ)": 12.4}}, {"form": "[Sc(C₆H₅O₂)(OH)(H₂O)₃]⁺", "spin": "singlet", "shape": "octahedral", "donors": {"phenolic O of C₆H₅O₂": 1, "phenolic OH of C₆H₅O₂": 1, "OH": 1, "H₂O": 3}, "the_ligands'_movable_protons_are_on": {"phenolic O, bound to the centre": 1}, "free_energy_above_it_with_no_outer_waters_kJ_per_mol": {"ωB97M-V": 15.5, "PBE0-D3(BJ)": 16.8, "r²SCAN-D4": 18.2, "LC-ωPBE-D3(BJ)": 14.6}}], "forms_compared_with_outer_waters": {"about": "Each is from its own search, and as DFT left it. Their free energies are by ωB97M-V and the learned potential's vibrations, and are unsure by about 10 kJ/mol. ", "forms": [{"form": "[Sc(C₆H₄O₂)(H₂O)₄]⁺", "spin": "singlet", "shape": "octahedral", "donors": {"phenolic O of C₆H₄O₂": 2, "H₂O": 4}, "free_energy_kJ_per_mol": 0}, {"form": "[Sc(C₆H₄O₂)(H₂O)₅]⁺", "spin": "singlet", "shape": "capped trigonal prismatic", "donors": {"phenolic O of C₆H₄O₂": 2, "H₂O": 5}, "free_energy_kJ_per_mol": 4}, {"form": "[Sc(C₆H₄O₂)(H₂O)₅]⁺", "spin": "singlet", "shape": "pentagonal bipyramidal", "donors": {"phenolic O of C₆H₄O₂": 2, "H₂O": 5}, "free_energy_kJ_per_mol": 10}]}, "its_clusters_with_outer_waters": [{"hydrogen_bonds_given_to_the_outer_waters": 8, "hydrogen_bonds_taken_from_them": 5, "ωB97M-V_charge_on_them_e": 0.38, "B3LYP-D4_bonds_to_the_centre_Å": {"phenolic O of C₆H₄O₂": [2.069, 2.074], "H₂O": [2.133, 2.17, 2.17, 2.172]}, "ωB97M-V_chemical_potential_less_that_with_no_outer_waters_kJ_per_mol": -46.1}]}, {"species": "C₆H₄O₂²⁻", "spin": "singlet", "ωB97M-V_most_negative_donor's_charge_e": -0.92, "ωB97M-V_levels_eV": {"highest filled": -6.271, "lowest empty": 1.374}, "ωB97M-V_dipole_D": 12.17, "ωB97M-V_SMD_solvation_energy_kJ_per_mol": -926.7, "B3LYP-D4_zero_point_energy_kJ_per_mol": 218.0, "symmetry_number": 2, "searched": {"relaxations by the learned potential": 132, "constitutions ranked by DFT": 1, "forms that DFT began to relax": 3}, "its_clusters_with_outer_waters": [{"hydrogen_bonds_given_to_the_outer_waters": 0, "hydrogen_bonds_taken_from_them": 6, "ωB97M-V_charge_on_them_e": -0.68, "ωB97M-V_chemical_potential_less_that_with_no_outer_waters_kJ_per_mol": -67.7}, {"hydrogen_bonds_given_to_the_outer_waters": 0, "hydrogen_bonds_taken_from_them": 6, "ωB97M-V_charge_on_them_e": -0.68, "ωB97M-V_chemical_potential_less_that_with_no_outer_waters_kJ_per_mol": -67.4}, {"hydrogen_bonds_given_to_the_outer_waters": 0, "hydrogen_bonds_taken_from_them": 6, "ωB97M-V_charge_on_them_e": -0.65, "ωB97M-V_chemical_potential_less_that_with_no_outer_waters_kJ_per_mol": -65.4}]}, {"species": "[Sc(C₆H₄O₂)₂(H₂O)₂]⁻", "spin": "singlet", "coordination_number": 6, "shape": "distorted octahedral", "opposite_each_other": ["H₂O and phenolic O of C₆H₄O₂", "H₂O and phenolic O of C₆H₄O₂", "phenolic O of C₆H₄O₂ and phenolic O of C₆H₄O₂"], "bonds_to_the_centre": [{"donor": "phenolic O of C₆H₄O₂", "B3LYP-D4_lengths_Å": [2.055, 2.056, 2.092, 2.092], "ωB97M-V_bond_orders": [0.56, 0.55, 0.49, 0.5]}, {"donor": "H₂O", "B3LYP-D4_lengths_Å": [2.258, 2.261], "ωB97M-V_bond_orders": [0.28, 0.28]}], "ωB97M-V_charges_e": {"Sc": 1.36, "C₆H₄O₂, on average": -1.34, "H₂O, on average": 0.16}, "most_positive_proton": {"on": "O", "ωB97M-V_charge_e": 0.435, "B3LYP-D4_bond_length_Å": 0.971}, "ωB97M-V_levels_eV": {"highest filled": -7.25, "lowest empty": 0.651}, "ωB97M-V_dipole_D": 13.45, "ωB97M-V_SMD_solvation_energy_kJ_per_mol": -352.5, "B3LYP-D4_zero_point_energy_kJ_per_mol": 578.1, "symmetry_number": 1.0, "searched": {"relaxations by the learned potential": 264, "constitutions ranked by DFT": 32, "forms that DFT began to relax": 9}, "other_forms": [{"form": "[Sc(C₆H₄O₂)₂(H₂O)₃]⁻", "spin": "singlet", "shape": "octahedral", "donors": {"phenolic O of C₆H₄O₂": 3, "H₂O": 3}, "free_energy_above_it_with_no_outer_waters_kJ_per_mol": {"ωB97M-V": 35.0, "PBE0-D3(BJ)": 27.6, "r²SCAN-D4": 24.3, "LC-ωPBE-D3(BJ)": 34.6}}], "B3LYP-D4_harmonic_wavenumbers_cm⁻¹": "43i 16 18 32 64 82 98 112 124 135 141 202 205 208 244 253 281 288 316 320 321 343 350 459 467 469 471 481 500 537 538 584 584 601 602 621 628 753 753 767 767 805 809 867 867 870 871 935 935 977 977 1038 1038 1103 1103 1141 1142 1220 1221 1274 1281 1281 1284 1362 1362 1470 1470 1508 1511 1574 1575 1613 1613 1617 1617 3159 3159 3165 3165 3173 3174 3185 3186 3753 3755 3830 3833", "B3LYP-D4_atoms_Å": "Sc 0.000 0.000 0.000; O 0.596 1.023 1.724; C 1.191 2.201 1.483; C 1.703 3.047 2.474; C 2.313 4.266 2.125; C 2.411 4.643 0.784; C 1.902 3.804 -0.224; C 1.293 2.589 0.109; O 0.780 1.730 -0.788; H 1.622 2.744 3.523; H 2.709 4.917 2.910; H 2.885 5.590 0.511; H 1.974 4.089 -1.278; O -0.640 -1.007 -1.718; C -1.963 -0.945 -1.931; C -2.625 -1.568 -2.996; C -4.020 -1.448 -3.135; C -4.756 -0.705 -2.210; C -4.106 -0.071 -1.135; C -2.720 -0.182 -0.984; O -2.019 0.390 0.009; H -2.040 -2.149 -3.716; H -4.524 -1.941 -3.971; H -5.841 -0.612 -2.316; H -4.674 0.514 -0.405; O -0.338 -1.734 1.406; O 1.991 -0.992 -0.403; H -0.806 -2.509 1.057; H 0.407 -2.084 1.920; H 2.086 -1.950 -0.281; H 2.780 -0.594 -0.002", "forms_compared_with_outer_waters": {"about": "Each is from its own search, and as DFT left it. Their free energies are by ωB97M-V and the learned potential's vibrations, and are unsure by about 10 kJ/mol. ", "forms": [{"form": "[Sc(C₆H₄O₂)₂(H₂O)₂]⁻", "spin": "singlet", "shape": "octahedral", "donors": {"phenolic O of C₆H₄O₂": 4, "H₂O": 2}, "free_energy_kJ_per_mol": 0}, {"form": "[Sc(C₆H₄O₂)₂(H₂O)₃]⁻", "spin": "singlet", "shape": "pentagonal bipyramidal", "donors": {"phenolic O of C₆H₄O₂": 4, "H₂O": 3}, "free_energy_kJ_per_mol": 13}]}, "its_clusters_with_outer_waters": [{"hydrogen_bonds_given_to_the_outer_waters": 4, "hydrogen_bonds_taken_from_them": 7, "ωB97M-V_charge_on_them_e": -0.19, "B3LYP-D4_bonds_to_the_centre_Å": {"phenolic O of C₆H₄O₂": [2.083, 2.098, 2.102, 2.114], "H₂O": [2.183, 2.201]}, "ωB97M-V_chemical_potential_less_that_with_no_outer_waters_kJ_per_mol": -65.0}], "the_first_cluster's_B3LYP-D4_atoms_Å": "Sc 0.000 0.000 0.000; O 0.682 0.934 1.769; C 1.117 2.202 1.605; C 1.488 3.044 2.656; C 1.918 4.355 2.387; C 1.977 4.817 1.071; C 1.610 3.976 0.005; C 1.185 2.666 0.260; O 0.805 1.794 -0.688; H 1.434 2.670 3.682; H 2.204 5.010 3.214; H 2.308 5.837 0.861; H 1.655 4.330 -1.027; O -0.828 -0.615 -1.827; C -2.122 -0.276 -2.008; C -2.845 -0.560 -3.170; C -4.185 -0.154 -3.282; C -4.803 0.530 -2.232; C -4.084 0.818 -1.058; C -2.748 0.425 -0.941; O -1.979 0.698 0.135; H -2.351 -1.094 -3.986; H -4.743 -0.378 -4.195; H -5.845 0.846 -2.317; H -4.552 1.361 -0.232; O -0.508 -1.774 1.166; O 1.833 -1.132 -0.448; H -0.521 -2.646 0.682; H -0.113 -1.954 2.056; H 2.399 -1.155 0.357; H 2.380 -0.860 -1.229; O -3.087 0.222 2.552; H -2.706 0.393 1.649; H -3.451 -0.674 2.500; O -0.216 -3.131 -2.669; H -0.416 -2.193 -2.422; H 0.737 -3.141 -2.918; O 0.547 -2.085 3.652; H 0.063 -1.267 3.947; H 0.205 -2.813 4.192; O -0.553 -4.092 -0.176; H -0.388 -3.810 -1.119; H 0.215 -4.631 0.065; O -2.569 3.475 -2.448; H -3.146 2.698 -2.531; H -2.381 3.523 -1.479; O -0.681 0.297 3.990; H -1.581 0.224 3.597; H -0.135 0.609 3.219; O 2.734 -0.857 2.187; H 2.251 -1.517 2.718; H 2.076 -0.123 2.125; O -1.967 3.419 0.268; H -1.933 2.429 0.304; H -1.040 3.694 0.358; O 2.488 -3.182 -3.386; H 2.982 -3.726 -2.754; H 2.776 -2.257 -3.203; O 0.657 0.297 -3.924; H 0.111 -0.126 -3.215; H 0.474 1.256 -3.778; O 2.943 -0.522 -2.813; H 2.161 -0.112 -3.283; H 3.711 0.037 -3.001; O 0.109 2.848 -3.063; H 0.381 2.506 -2.169; H -0.848 3.050 -2.957"}], "run_times": ["a search by a learned potential (OrbMol-v2, with a cheap continuum), with single points and forces by B3LYP-D4 in C-PCM water in PySCF (34 atoms): 1,579 s on 8 vCPUs (AMD EPYC).", "relaxation of the likeliest forms by B3LYP-D4 in C-PCM water, in PySCF, 2 runs (31 to 37 atoms): 1,013 to 1,537 s each on 16 vCPUs (AMD EPYC).", "a search by a learned potential (OrbMol-v2, with a cheap continuum), with single points by B3LYP-D4 in C-PCM water in PySCF, 2 runs (3 to 12 atoms): 18 to 85 s each on 8 vCPUs (AMD EPYC).", "relaxation of the likeliest forms by B3LYP-D4 in C-PCM water, in PySCF, 2 runs (3 to 12 atoms): 17 to 85 s each on 4 vCPUs (AMD EPYC).", "vibrations by B3LYP-D4 in C-PCM water, in PySCF, 2 runs (3 to 12 atoms): 5 to 221 s each on 4 vCPUs (AMD EPYC).", "def2-TZVPD single points in PySCF, in four functionals in SMD water, and in ωB97M-V also in C-PCM and a vacuum, 4 runs (3 to 25 atoms): 11 to 1,217 s each on 4 vCPUs (AMD EPYC).", "def2-TZVPD single points in PySCF, in four functionals in SMD water, and in ωB97M-V also in C-PCM and a vacuum, 4 runs (28 to 31 atoms): 912 to 2,169 s each on 8 vCPUs (AMD EPYC, Intel Xeon).", "vibrations by B3LYP-D4 in C-PCM water, in PySCF, 3 runs (25 to 28 atoms): 807 to 986 s each on 16 vCPUs (AMD EPYC, Intel Xeon).", "a search for forms with more bound waters by a learned potential (OrbMol-v2, with a cheap continuum), with single points by B3LYP-D4 in C-PCM water in PySCF, 2 runs (31 to 37 atoms): 124 to 410 s each on 8 vCPUs (Intel Xeon).", "a search of outer waters by a learned potential (OrbMol-v2, with a cheap continuum), 8 runs (48 to 70 atoms): 966 to 1,916 s each on 32 vCPUs (AMD EPYC, Intel Xeon).", "relaxation with outer waters by B3LYP-D4 in C-PCM water, in PySCF, 4 runs (64 to 70 atoms): 972 to 1,144 s each on 32 vCPUs (AMD EPYC, Intel Xeon).", "def2-TZVPD single points in PySCF, in three functionals in SMD water, 3 runs (61 to 67 atoms): 1,486 to 2,338 s each on 32 vCPUs (AMD EPYC, Intel Xeon).", "relaxation with outer waters by B3LYP-D4 in C-PCM water, in PySCF, 4 runs (48 to 61 atoms): 545 to 1,096 s each on 16 vCPUs (AMD EPYC).", "vibrations with outer waters by B3LYP-D4 in C-PCM water, in PySCF, 14 runs (48 to 67 atoms): 985 to 6,036 s each on 32 vCPUs (AMD EPYC, Intel Xeon).", "def2-TZVPD single points in PySCF, in three functionals in SMD water, 3 runs (48 atoms): 778 to 1,150 s each on 16 vCPUs (AMD EPYC, Intel Xeon).", "a search by a learned potential (OrbMol-v2, with a cheap continuum), with single points and forces by B3LYP-D4 in C-PCM water in PySCF (43 atoms): 1,826 s on 16 vCPUs (Intel Xeon).", "def2-TZVPD single points in PySCF, in four functionals in SMD water, and in ωB97M-V also in C-PCM and a vacuum, 2 runs (34 to 37 atoms): 1,065 to 1,658 s each on 16 vCPUs (AMD EPYC).", "vibrations by B3LYP-D4 in C-PCM water, in PySCF, 2 runs (31 to 34 atoms): 835 to 2,378 s each on 32 vCPUs (AMD EPYC).", "def2-TZVPD single points in PySCF, in three functionals in SMD water, 2 runs (67 to 70 atoms): 1,782 to 3,032 s each on 60 vCPUs (AMD EPYC, Intel Xeon)."]}